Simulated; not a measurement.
{"formula": "Na2PbMgO4", "space_group": "P2/m", "property": "effective masses", "method": {"name": "r²SCAN without spin–orbit coupling or phonons, as the bare bands' conductivity masses, averaged over each edge's carriers at 300 K", "program": "The DFT code and BoltzTraP2 26.3.1", "known_error": "We have no test on bands as narrow as its holes', whose masses depend strongly on the functional, and whose real carriers often hop as small polarons, while in our tests the electrons' masses of 12 semiconductors were 8% off HSE06's."}, "notes": ["A carrier's mass is the harmonic mean over directions.", "The distance to the next band is the least at one k-point, among the states within 0.1 eV of the edge.", "Coordinates of k are in the reciprocal axes of the conventional cell.", "The remaining notes are on the crystal's structure and ground state.", "The gap in r²SCAN is typically 20 to 30% too narrow, by our tests."], "structure": {"cell": {"a": 5.468, "b": 3.243, "c": 5.713, "beta": 107.91}, "sites": [["Na", "1a", 0, 0, 0], ["Na", "1e", 0.5, 0.5, 0], ["Pb", "1f", 0, 0.5, 0.5], ["Mg", "1g", 0.5, 0, 0.5], ["O", "2m", 0.2472, 0, 0.7195], ["O", "2n", 0.2645, 0.5, 0.2939]], "relaxed_in": "r²SCAN", "starting_structure": "a calculated one from the Alexandria database"}, "values": {"electron_mass_mₑ": 0.35, "electron_masses_by_direction_mₑ": {"at 3° from a": 0.29, "along b": 0.34, "at 3° from the normal to the ab plane": 0.45}, "electron_density_of_states_mass_mₑ": 0.35, "effective_density_of_conduction_states_at_300_K_per_cm3": 5.1e+18, "conduction_bottom_at": "Γ", "distance_to_the_next_conduction_band_eV": 4.32, "hole_mass_mₑ": 3.5, "hole_masses_by_direction_mₑ": {"at 3° from a": 1.6, "along b": 5.5, "at 3° from the normal to the ab plane": 20}, "hole_density_of_states_mass_mₑ": 5.5, "effective_density_of_valence_states_at_300_K_per_cm3": 3.2e+20, "valence_top_at": "zone-boundary point k = (0.5, 0.5, −0.5)", "distance_to_the_next_valence_band_eV": 0.07}, "ground_state": {"method": "r²SCAN", "program": "dft", "energy_above_hull_meV_per_atom": 32, "magnetic_order": "none"}, "run_times": {"this_property": ["r²SCAN single point with band energies, 2 runs (8 atoms, 96 k-points): 16 s (bands at 155 k-points) and 20 s (bands at 260 k-points) on 4 vCPUs (Intel Xeon).", "r²SCAN single point with band energies, 3 runs (8 atoms, 96 k-points): from 5 s (bands at 294 k-points) to 6 s (bands at 320 k-points) on 16 vCPUs (Intel Xeon), summing to 16 s.", "BoltzTraP2, band interpolation and Boltzmann transport (8 atoms, 6 bands, 669 irreducible k-points): 17 s on 4 vCPUs (AMD EPYC).", "Together these used 7.8 vCPU-minutes."]}}